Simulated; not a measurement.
{"formula": "La4PdPTe2", "space_group": "P2/m", "property": "relaxed structure and formation energy", "method": {"name": "r²SCAN+rVV10", "program": "dft"}, "notes": ["A learned potential took the relaxation's first steps, and DFT finished it. No distortion of lower symmetry was looked for, except any that an order of spins or orbitals brings, so the crystal may be unstable against one.", "The values with spin–orbit coupling rest on a further run, with no atom moved. All the others leave it out.", "The hull is built from a list of measured and predicted phases of these elements, in the same method. Most of those were relaxed by a learned potential and then loosely by DFT, which in a few left the potential's cell as it was.", "In our tests the cohesive energies of 22 transition metals missed by 0.4 eV per atom on average, and a compound carries its elements' errors in proportion.", "The states at the Fermi level are averaged over about 0.1 eV.", "A label such as La1 counts that element's sites, in the structure's order.", "Our list of phases has no other structure of this formula, so none was compared."], "values": {"formation_energy_eV_per_atom": -1.551, "energy_above_hull_meV_per_atom": 74, "cohesive_energy_eV_per_atom": 5.29, "band_gap_eV": 0.0, "states_at_fermi_level_per_eV_per_atom": 0.69, "unenhanced_sommerfeld_coefficient_mJ_per_K2_per_mol_of_atoms": 1.63, "density_g_per_cm3": 6.41, "volume_Å3_per_atom": 30.71, "magnetic_order": "none", "formation_energy_with_spin_orbit_eV_per_atom": -1.548, "band_gap_with_spin_orbit_eV": 0.0, "states_at_fermi_level_with_spin_orbit_per_eV_per_atom": 0.69, "dimensions_of_bonding": 3, "is_polar": false, "nearest_neighbours_Å": {"La–P": 2.99, "La–Pd": 3.02, "La–Te": 3.23}, "neighbours": {"La1": "2 P at 2.99 Å, 1 Pd at 3.06 Å and 3 Te (1 at 3.23 and 2 at 3.28 Å)", "La2": "1 P at 3.00 Å, 2 Pd at 3.02 Å and 3 Te (2 at 3.25 and 1 at 3.28 Å) [LaPTe₃, all to one side, with angles of 84, 85, 91 and 174°]", "Pd": "6 La (4 at 3.02 and 2 at 3.06 Å) [octahedron, angles 85 to 95°]", "P": "6 La (4 at 2.99 and 2 at 3.00 Å)", "Te1": "6 La at 3.28 Å", "Te2": "6 La (2 at 3.23 and 4 at 3.25 Å)"}, "lowest_mixture_of_other_formulas": [{"formula": "La2PTe", "space_group": "R-3m", "share_of_atoms": 0.375, "formation_energy_eV_per_atom": -1.913, "structure_is_from": "Alexandria"}, {"formula": "La6PTe5", "space_group": "C2/m", "share_of_atoms": 0.375, "formation_energy_eV_per_atom": -1.871, "structure_is_from": "Alexandria"}, {"formula": "LaPd", "space_group": "Cmcm", "share_of_atoms": 0.25, "formation_energy_eV_per_atom": -0.822, "structure_is_from": "the Materials Project"}], "energy_above_that_mixture_meV_per_atom": 74}, "structure": {"cell": {"a": 7.658, "b": 4.345, "c": 7.791, "beta": 108.6}, "sites": [["La", "2m", 0.2655, 0, 0.779], ["La", "2n", 0.2432, 0.5, 0.2208], ["Pd", "1a", 0, 0, 0], ["P", "1e", 0.5, 0.5, 0], ["Te", "1f", 0, 0.5, 0.5], ["Te", "1g", 0.5, 0, 0.5]], "relaxed_in": "r²SCAN+rVV10", "before_relaxation": {"source": "a calculated one from the Alexandria database", "space_group": "P2/m", "cell": {"a": 7.68, "b": 4.361, "c": 7.805, "beta": 108.57}, "sites": [["La", "2m", 0.2668, 0, 0.7792], ["La", "2n", 0.2457, 0.5, 0.2219], ["Pd", "1a", 0, 0, 0], ["P", "1e", 0.5, 0.5, 0], ["Te", "1f", 0, 0.5, 0.5], ["Te", "1g", 0.5, 0, 0.5]]}}, "notes_on_the_results": {"notes": ["Through its 2 P and 3 Te, La1 shares edges with 8 La, and corners with 9 La (La–P/Te–La 86 to 180°). Through its 1 P and 3 Te, La2 shares edges with 5 La, and corners with 10 La (La–P/Te–La 84 to 180°). That count leaves out Pd.", "The formation energy is relative to double hcp La, fcc Pd (ferromagnetic in r²SCAN+rVV10, unlike the real metal; the moments lower that metal by about 10 meV per Pd atom), black P (measured enthalpies usually start from red P or else from white P, which lies higher) and trigonal Te.", "Weak moments appear on a coarse mesh of k-points, but not on the finest."], "on_the_method": {"known_error": "On compounds with a large volume per atom in our tests, it missed measured formation enthalpies by 0.06 eV per atom and volumes by 1.7% on average. Its competing phases and elements may have used any of our builds. Put on one zero, their energies agreed within 0.13 meV per atom in nine of ten, but about one magnetic run in fifty ended in another state."}}, "run_times": {"relaxation_and_ground_state": ["The learned potential PET-MAD, first guess at the structure, which DFT may not use (8 atoms): 14 s on 4 vCPUs (AMD EPYC).", "r²SCAN+rVV10 single point, 2 runs (8 atoms): 10 s (140 k-points, light settings) and 18 s (36 k-points, spin-polarised) on 4 vCPUs (AMD EPYC).", "r²SCAN+rVV10 single point, 12 runs (spin-polarised): from 10 s (8 atoms, 140 k-points, light settings) to 32 s (16 atoms, 4×4×4 k-mesh, light settings) on 16 vCPUs (AMD EPYC), summing to 3.5 min.", "r²SCAN+rVV10 relaxation, 2 runs (8 atoms, 144 k-points, spin-polarised): 22 s (5 steps) and 24 s (4 steps) on 16 vCPUs (AMD EPYC).", "r²SCAN+rVV10 single point with band energies (8 atoms, 200 k-points, bands at 265 k-points): 16 s on 16 vCPUs (AMD EPYC).", "r²SCAN+rVV10 single point with density of states (8 atoms, 80 k-points, 640-point k-mesh for the density of states): 12 s on 16 vCPUs (AMD EPYC).", "r²SCAN+rVV10+SOC single point with density of states (8 atoms, 80 k-points, 640-point k-mesh for the density of states): 38 s on 16 vCPUs (AMD EPYC).", "Together these used 89 vCPU-minutes."]}}